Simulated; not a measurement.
{"formula": "Cs2LiEuBr6", "space_group": "Fm-3m", "property": "electric field gradients and quadrupole couplings", "method": {"name": "r²SCAN+rVV10", "program": "dft", "known_error": "In our tests on 74 crystals, none a known magnet or with a U, 83 quadrupole couplings lay typically 10% from the measured ones, but small ones can be far off, and in four salts with nearly degenerate d orbitals Fe's Mössbauer splittings were mostly 1.6 to 3 times too large."}, "notes": ["The gradients are for atoms at rest. Vzz is the tensor's principal value of largest size. A coupling is the size of eQVzz/h, for the isotope's tabulated quadrupole moment Q (Stone, IAEA, INDC(NDS)-0833, 2021).", "Spin–orbit coupling is left out, which can move the gradients at and beside Eu. In our tests it moved some heavy elements' by next to nothing, and Bi's in Bi₂Se₃ by over half.", "The gradients are those of the magnetic state, whose order, uneven filling of the orbitals or slight distortion can give a site a gradient or an asymmetry that the structure's symmetry forbids. Where it makes a site's atoms differ, the largest is given. An NQR line leaves out the hyperfine field of that order, which would split it.", "The remaining notes are on the crystal's structure and ground state.", "r²SCAN puts Eu's filled 4f levels too high, which narrows the gap of a compound of divalent Eu or closes it, and its volume can be 5% too small. It also binds trivalent Eu too weakly, by about 0.6 eV for each Eu atom beyond its usual error, in our test against measurement.", "Beside the open 4f shell of trivalent Ce, Eu or Yb, the gap in r²SCAN+rVV10 usually opens at the 4f levels, and was 4 to 8 times too narrow in our tests on five oxides.", "r²SCAN+rVV10 can choose the wrong magnetic order, or give one to a crystal that really has none."], "caution": "The crystal's structure or ground state is in some doubt; see the notes after the results.", "values": {"sites": {"Cs": {"Vzz_1e21_V_per_m2": -0.3, "asymmetry": 0.0, "isotope": "133Cs", "quadrupole_coupling_size_MHz": 0.024, "highest_NQR_line_MHz": 0.005}, "Li": {"Vzz_1e21_V_per_m2": 0.0}, "Eu": {"Vzz_1e21_V_per_m2": null}, "Br": {"Vzz_1e21_V_per_m2": 10.0, "asymmetry": 0.22, "Vzz_axis": "at 15° to its shortest bond (to Li)", "isotope": "79Br", "quadrupole_coupling_size_MHz": 74.7, "highest_NQR_line_MHz": 37.7}}}, "structure": {"cell": {"a": 11.042}, "sites": [["Cs", "8c", 0.25, 0.25, 0.25], ["Li", "4a", 0, 0, 0], ["Eu", "4b", 0.5, 0.5, 0.5], ["Br", "24e", 0.2439, 0, 0]], "relaxed_in": "r²SCAN+rVV10", "starting_structure": "a guess, made by putting other elements into another crystal's structure, and relaxing or resizing it with learned potentials"}, "ground_state": {"method": "r²SCAN+rVV10", "program": "dft", "energy_above_hull_meV_per_atom": 0, "magnetic_order": "antiferromagnetic"}, "notes_on_the_results": {"notes": ["In 10²¹ V/m², Vzz comes out as +0.25 (asymmetry 0.10) at Eu. That isn't given as a value, since the f shell isn't half full, and this calculation can't be relied on for which of its orbitals are filled.", "By Löwdin's projections, Br's p orbital along the axis of Vzz holds 1.76 electrons, and the two across it 1.83 each on average. These counts move charge from anions to cations, so they compare only between sites with like neighbours, and to about 0.03 electron. In our tests an imbalance of under 0.2 electron followed the gradient poorly.", "The remaining notes are on the crystal's structure and ground state.", "Its Eu has a moment of about 6 μB, which marks it as trivalent, or nearly so. The real trivalent ion has no moment in its ground state, since its orbital moment, which is left out here, cancels its spin. r²SCAN+rVV10 also puts its one empty majority-spin 4f level at or just above the Fermi level, which closes any real gap or makes it far too narrow.", "In its magnetic order, a distortion strains the crystal by up to 1.3% and shifts atoms by up to 0.01 Å, which is averaged out in the structure that is given."]}, "run_times": {"this_property": ["r²SCAN+rVV10 single point with electric field gradients (40 atoms, 36 k-points, spin-polarised): 2.6 min on 16 vCPUs (Intel Xeon).", "r²SCAN+rVV10 single point (40 atoms, 36 k-points, spin-polarised): 3.3 min on 16 vCPUs (Intel Xeon).", "Together these used 95 vCPU-minutes."]}}